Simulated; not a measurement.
{"formula": "GaVO4", "space_group": "C2/m", "property": "Seebeck coefficient against doping and temperature", "of": {"carriers": "holes"}, "method": {"name": "Boltzmann equation at a constant relaxation time, on r²SCAN's bands with spin–orbit coupling", "program": "The DFT code and BoltzTraP2 26.3.1", "known_error": "In our only tests with gaps over 1 eV in r²SCAN, on three oxides and TiCoSb, whose gaps reach 2.2 eV, it fell short of all 14 measured coefficients, typically by a third."}, "notes": ["BoltzTraP2 interpolated the bands from 346 k-points that symmetry leaves distinct, and misses further points near the edges by about 1 meV.", "Each mass is that of one parabolic band with as many holes and the same conductivity or Seebeck coefficient.", "The values without an axis are for grains of all orientations side by side. In so low a symmetry the axes are the conductivity's principal ones, which are found anew at each doping and temperature.", "While one sign of carrier conducts, the coefficient depends on how the relaxation time changes with energy, and not on its length. The second set of values has scattering in proportion to the density of states, which in doped crystals missed measurements by more, nearly always falling short, and sometimes had the wrong sign.", "Doping only moves the Fermi level in the static crystal's bands, which is crude at 10²¹ per cm³. Phonon drag and polarons are left out, and whether the crystal can be so doped or so heated isn't calculated.", "The remaining notes are on the crystal's structure and ground state.", "In our tests on thirteen oxides of pentavalent V, the gap in r²SCAN was from 13% narrower than the measured one to 30% wider, and more often wider."], "caution": "Some of these results are doubtful; see the notes after them.", "structure": {"cell": {"a": 12.028, "b": 3.615, "c": 6.548, "beta": 107.58}, "sites": [["Ga", "4i", 0.1991, 0, 0.3076], ["V", "4i", 0.0996, 0, 0.7348], ["O", "4i", 0.0488, 0, 0.3491], ["O", "4i", 0.1366, 0, 0.9978], ["O", "4i", 0.2557, 0, 0.6515], ["O", "4i", 0.3712, 0, 0.3046]], "relaxed_in": "r²SCAN", "starting_structure": "a calculated one from the Alexandria database"}, "values": {"net_doping_per_cm3": [1e+18, 1e+19, 1e+20, 1e+21], "seebeck_coefficient_microvolt_per_K": {"300 K": [712, 514, 318, 138], "600 K": [791, 593, 395, 202], "900 K": [838, 640, 442, 247]}, "seebeck_coefficient_with_scattering_by_density_of_states_microvolt_per_K": {"300 K": [656, 458, 266, 113], "600 K": [750, 552, 354, 165], "900 K": [795, 596, 398, 204]}, "seebeck_coefficient_by_axis_microvolt_per_K": {"best conducting": {"300 K": [721, 522, 326, 142], "600 K": [792, 594, 395, 200], "900 K": [834, 636, 437, 241]}, "second": {"300 K": [680, 481, 286, 119], "600 K": [786, 588, 392, 209], "900 K": [854, 655, 458, 267]}, "third": {"300 K": [675, 477, 281, 110], "600 K": [796, 598, 401, 219], "900 K": [869, 671, 473, 284]}}, "conductivity_over_relaxation_time_1e18_per_ohm_m_s": {"300 K": [0.01, 0.1, 1.0, 9.2], "600 K": [0.0086, 0.086, 0.85, 8.1], "900 K": [0.0073, 0.073, 0.73, 7.0]}, "conductivity_over_relaxation_time_by_axis_1e18_per_ohm_m_s": {"best conducting": {"300 K": [0.025, 0.25, 2.4, 23], "600 K": [0.021, 0.21, 2.1, 20], "900 K": [0.018, 0.18, 1.8, 17]}, "second": {"300 K": [0.0042, 0.041, 0.4, 3.0], "600 K": [0.0029, 0.029, 0.29, 2.7], "900 K": [0.0026, 0.026, 0.26, 2.5]}, "third": {"300 K": [0.0021, 0.021, 0.2, 1.3], "600 K": [0.0015, 0.015, 0.15, 1.3], "900 K": [0.0014, 0.014, 0.14, 1.3]}}, "fermi_level_below_the_valence_band_top_eV": {"300 K": [-0.15, -0.09, -0.03, 0.05], "600 K": [-0.36, -0.24, -0.12, 0.01], "900 K": [-0.59, -0.41, -0.23, -0.04]}, "conductivity_mass_in_electron_masses": {"300 K": [2.7, 2.7, 2.8, 3.1], "600 K": [3.3, 3.3, 3.3, 3.5], "900 K": [3.9, 3.9, 3.9, 4.0]}, "seebeck_mass_in_electron_masses": {"300 K": [5.4, 5.4, 5.5, 5.4], "600 K": [5.0, 5.0, 5.0, 4.9], "900 K": [4.8, 4.8, 4.8, 4.8]}, "highest_power_factor_over_relaxation_time_1e10_W_per_m_K2_s": {"300 K": 18, "600 K": 33, "900 K": 43}, "doping_at_that_power_factor_per_cm3": {"300 K": 8e+20, "600 K": 1e+21, "900 K": 1e+21}, "seebeck_coefficient_at_that_power_factor_microvolt_per_K": {"300 K": 157, "600 K": 202, "900 K": 247}, "gap_of_these_bands_eV": 2.56}, "ground_state": {"method": "r²SCAN", "program": "dft", "energy_above_hull_meV_per_atom": 24, "magnetic_order": "none"}, "notes_on_the_results": {"notes": ["The bands have a gap of 2.56 eV, against a gap of 2.57 eV without spin–orbit coupling.", "Within 0.3 eV of their top, the valence bands have maxima at a point near k = (0.01, 0.53, 0) (2 valleys), at a point near k = (0.99, 0.44, −0.5) (2 valleys, 0.09 eV lower) and at the zone-boundary point k = (0.5, 0.5, 0) (one valley, 0.24 eV lower). Here k is in the reciprocal axes of the conventional cell. Valleys with a barrier of under 15 meV between them count as one.", "The highest power factor is sought among the dopings of 10¹⁷ to 10²¹ per cm³ that give the coefficient the carriers' own sign, and leave the Fermi level within 0.5 eV of the gap. At 600 and 900 K it is still rising at one of those limits.", "The remaining notes are on the crystal's structure and ground state.", "The crystal lies 24 meV per atom above another structure of this formula, one built by analogy with a form of InVO₄, in space group Cmcm."]}, "run_times": {"this_property": ["r²SCAN+SOC single point with band energies, 2 runs (12 atoms, 80 k-points): 14 s (bands at 86 k-points) and 34 s (bands at 300 k-points) on 16 vCPUs (AMD EPYC).", "BoltzTraP2, band interpolation and Boltzmann transport (12 atoms, 13 bands, 346 irreducible k-points): 8 s on 4 vCPUs (Intel Xeon).", "BoltzTraP2, band interpolation and search for valleys (12 atoms, 13 bands, 346 irreducible k-points): 3 s on 4 vCPUs (Intel Xeon).", "Together these used 14 vCPU-minutes."]}}